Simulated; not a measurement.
{"material": "amorphous Ag₁₁Se₆₀S₂₉", "nominal_atomic_percent": {"Ag": 11.0, "S": 29.0, "Se": 60.0}, "how_its_cells_were_made": "The learned potential PET-MAD-S 1.6 cooled 6 melts of about 100 atoms (starting temperature 800 to 1000 K) at 9.2 to 11 K/ps, under 1 GPa and with its pressure corrected to DFT's, to 45% of their starting temperature, and then to 300 K in a few ps. VASP, in r²SCAN+rVV10 without spin, then relaxed each glass's atoms and volume at 0 K. The melts were cooled under a load, which was chosen to bring six trial glasses near their measured densities. So fast a quench leaves more disorder than a real glass has, and the composition may really crystallise or unmix.", "cell": "Number 2 of 6. One cell's values scatter about the glass's.", "atoms_in_the_cell": {"Ag": 12, "S": 29, "Se": 60}, "structure": {"method": "A learned potential's quench, last relaxed in r²SCAN+rVV10 by our DFT code.", "cubic_cell_side_angstrom": 13.912, "positions_angstrom": {"Ag": [[13.02, 5.43, 0.77], [7.51, 12.13, 13.49], [12.1, 13.11, 9.4], [7.73, 8.66, 8.35], [1.69, 0.64, 10.67], [5.66, 6.63, 4.23], [1.34, 9.65, 1.07], [4.81, 9.49, 10.22], [11.3, 8.49, 10.58], [7.06, 9.16, 2.22], [11.04, 10.69, 2.43], [8.27, 4.17, 4.49]], "S": [[4.51, 4.62, 11.16], [0.61, 13.16, 8.41], [5.8, 10.92, 0.97], [6.54, 13.21, 11.55], [4.53, 2.53, 11.1], [2.61, 11.18, 10.43], [8.45, 3.94, 8.36], [12.7, 4.89, 9.41], [11.45, 3.61, 5.34], [3.52, 4.13, 5.8], [10.63, 4.28, 11.84], [12.08, 2.78, 11.8], [2.61, 2.37, 2.19], [1.65, 12.11, 13.66], [6.77, 2.2, 0.89], [6.36, 5.31, 10.62], [1.22, 0.9, 7.32], [13.8, 11.92, 12.59], [10.69, 4.64, 3.7], [5.27, 0.84, 0.56], [9.14, 3.42, 12.92], [5.55, 4.31, 5.42], [2.01, 9.35, 5.02], [1.25, 4.45, 11.78], [6.24, 11.78, 10.15], [8.95, 0.35, 3.82], [12.62, 13.89, 1.29], [3.35, 2.02, 9.5], [12.16, 1.08, 2.93]], "Se": [[2.25, 7.25, 8.38], [11.16, 3.91, 1.68], [7.98, 6.59, 1.7], [9.08, 9.9, 3.94], [13.63, 10.91, 2.72], [9.06, 11.17, 8.65], [7.89, 2.23, 11.5], [13.05, 6.72, 6.3], [6.18, 5.68, 0.32], [1.57, 13.4, 4.03], [9.24, 0.43, 10.74], [4.98, 4.99, 2.12], [6.27, 1.26, 5.79], [5.34, 9.22, 7.69], [9.37, 12.52, 1.28], [6.25, 3.04, 2.95], [6.15, 8.35, 12.27], [13.37, 10.02, 7.76], [12.77, 9.0, 0.05], [0.15, 8.75, 3.66], [6.46, 4.9, 8.37], [0.77, 3.84, 9.77], [9.14, 7.11, 9.81], [8.57, 1.69, 5.71], [12.83, 7.33, 12.33], [3.53, 10.25, 3.72], [5.51, 9.21, 4.43], [2.62, 7.59, 10.72], [4.93, 13.34, 9.0], [0.18, 0.86, 5.38], [10.46, 12.07, 6.99], [10.99, 13.65, 4.3], [10.61, 10.99, 10.44], [10.67, 1.39, 9.2], [1.05, 5.45, 3.23], [8.04, 6.69, 5.48], [9.82, 5.66, 8.09], [4.41, 12.48, 6.92], [2.67, 5.96, 4.91], [8.05, 9.68, 11.78], [11.66, 10.23, 6.14], [3.39, 1.86, 0.08], [12.23, 7.71, 1.92], [13.05, 6.94, 8.79], [4.44, 7.04, 7.6], [13.44, 4.49, 5.91], [1.23, 11.34, 7.05], [2.93, 7.77, 0.52], [9.28, 9.33, 13.81], [10.83, 13.79, 13.86], [9.5, 7.0, 13.86], [3.38, 0.9, 3.58], [13.36, 13.88, 11.68], [1.75, 5.75, 0.94], [6.34, 12.79, 5.62], [3.17, 12.68, 12.14], [9.71, 7.65, 4.15], [4.64, 9.89, 13.38], [1.31, 9.54, 11.12], [13.74, 3.25, 13.18]]}}, "density": {"method": "The volume that VASP's r²SCAN+rVV10 gave after the learned potential's quench.", "known_error": "It was about 4% under the measured density in 32 chalcogenide glasses and films.", "g_per_cm3": 4.29}, "thermal_conductivity": {"method": "Calculated by the harmonic theory of Allen and Feldman, in r²SCAN+rVV10 without spin, by our plane-wave PAW DFT code. That relaxed the cell's atoms again at its volume, to 0.003 eV/Å, and found its force constants by perturbation theory, at 420 eV and Γ. They were interpolated to 4×4×4 wavevectors. The long-ranged forces of the Born charges are left out in this cell, where the filled and empty levels at that k-point, which may be a defect's, lie within 0.5 eV, and the levels there are smeared by 0.05 eV. A mode's diffusivity sums its couplings to the others by the heat flux, and we gave that sum's delta function a Gaussian's standard deviation of 0.38 meV, which is four spacings of the lower half of the modes. The modes have Bose–Einstein statistics, and the structure is frozen at every temperature. Anharmonicity, the long free paths of sound waves, any electrons' heat and a film's interfaces are left out.", "known_error": "It usually reads low, and it failed its check on changes. For about 35 chalcogenide glasses and films at room temperature, it gave a median of about 0.75 of the measured value, and 0.6 to 1.15 for eight in ten. Most bulk selenides read about 0.7, as did Ge₂Sb₂Te₅, the best-measured film, while one laboratory's films and two Te-rich glasses mostly read high. It followed the changes among bulk Ge–Ga–Se glasses, but among like tellurides it did worse than assuming none. Other temperatures are unchecked, and many such glasses soften or crystallise below 600 K.", "at_300_k_w_per_m_k": 0.145, "along_x_y_and_z_at_300_k_w_per_m_k": [0.162, 0.134, 0.138], "by_temperature_w_per_m_k": {"100 K": 0.134, "150 K": 0.14, "200 K": 0.143, "250 K": 0.144, "300 K": 0.145, "400 K": 0.146, "500 K": 0.146, "600 K": 0.146}}, "run_times": ["r²SCAN+rVV10 relaxation, perturbation theory and Allen–Feldman sums in our DFT code (101 atoms): 2,994 s on 16 vCPUs (AMD EPYC)."]}